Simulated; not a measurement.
{"material": "amorphous As₃₉Ge₁₈Te₂₈Se₁₅", "nominal_atomic_percent": {"As": 39.0, "Ge": 18.0, "Se": 15.0, "Te": 28.0}, "how_its_cells_were_made": "A learned potential (a NEP) cooled 6 melts of about 100 atoms (starting temperature 1200 K) at 0.7 K/ps, under 0.3 GPa, and another, PET-MAD, annealed them. VASP, in r²SCAN+rVV10 without spin, then relaxed each glass's atoms and volume at 0 K. The melts were cooled under a load, which was chosen to bring six trial glasses near their measured densities. So fast a quench leaves more disorder than a real glass has, and the composition may really crystallise or unmix.", "cell": "Number 4 of 6. One cell's values scatter about the glass's.", "atoms_in_the_cell": {"As": 40, "Ge": 18, "Se": 15, "Te": 28}, "structure": {"method": "A learned potential's quench, last relaxed in r²SCAN+rVV10 by our DFT code.", "cubic_cell_side_angstrom": 14.446, "positions_angstrom": {"As": [[2.15, 3.89, 8.16], [0.23, 1.14, 6.07], [7.43, 1.33, 7.23], [2.92, 9.85, 4.93], [10.95, 5.25, 7.39], [9.46, 13.05, 5.43], [11.69, 3.29, 13.8], [14.38, 6.52, 13.87], [2.2, 7.48, 7.77], [9.52, 14.42, 7.53], [0.22, 4.09, 13.22], [0.61, 13.34, 5.16], [4.39, 12.62, 3.91], [2.83, 6.46, 0.33], [1.09, 2.61, 4.3], [10.77, 7.9, 0.68], [9.55, 9.47, 13.61], [11.46, 6.98, 9.11], [12.0, 9.12, 7.98], [3.46, 7.56, 5.65], [2.82, 10.97, 7.17], [9.48, 0.09, 3.45], [5.79, 1.79, 4.35], [10.34, 10.65, 2.74], [12.19, 9.89, 1.23], [11.3, 0.75, 13.8], [8.36, 0.9, 11.92], [12.79, 12.15, 10.37], [11.92, 2.64, 3.58], [10.79, 0.74, 11.34], [8.85, 1.03, 14.37], [11.88, 12.95, 4.84], [0.56, 5.63, 7.46], [11.17, 12.99, 2.45], [6.34, 13.84, 4.75], [2.07, 6.45, 3.94], [0.9, 13.79, 2.73], [7.31, 13.88, 2.46], [3.95, 7.01, 2.42], [14.03, 8.69, 6.52]], "Ge": [[2.23, 0.91, 13.58], [8.36, 7.29, 5.4], [0.67, 8.04, 2.59], [9.32, 3.45, 0.07], [8.73, 12.1, 9.75], [12.33, 0.93, 5.27], [7.6, 8.53, 8.86], [3.06, 11.95, 13.44], [2.93, 13.06, 5.88], [4.65, 7.46, 11.06], [0.42, 13.37, 11.05], [0.39, 10.79, 7.5], [2.45, 1.96, 11.34], [8.5, 5.06, 7.96], [4.19, 4.43, 14.07], [7.48, 6.0, 1.99], [3.13, 8.62, 13.75], [4.44, 13.83, 9.27]], "Se": [[2.33, 8.25, 11.52], [6.45, 1.67, 2.01], [11.14, 1.7, 7.2], [8.55, 9.22, 6.8], [6.91, 5.67, 6.29], [5.22, 10.45, 4.74], [8.05, 2.96, 8.96], [13.72, 6.23, 1.71], [8.01, 2.42, 5.18], [3.53, 0.42, 7.32], [9.28, 4.5, 2.24], [8.0, 6.4, 9.86], [8.66, 9.73, 10.54], [4.14, 14.04, 14.09], [7.53, 8.0, 3.3]], "Te": [[11.82, 6.83, 12.96], [11.64, 11.14, 13.44], [7.58, 4.52, 12.91], [8.32, 10.75, 1.08], [4.91, 1.6, 10.57], [2.96, 0.85, 3.01], [1.39, 9.96, 0.79], [5.17, 10.25, 13.43], [2.74, 12.11, 10.58], [6.4, 12.44, 8.34], [13.82, 6.03, 9.77], [5.03, 8.98, 8.88], [7.9, 12.79, 12.2], [2.29, 4.58, 11.61], [7.31, 7.02, 14.04], [5.23, 4.7, 2.48], [0.09, 13.85, 13.6], [1.88, 3.08, 0.71], [13.16, 12.8, 7.85], [13.51, 9.57, 4.08], [3.05, 3.75, 5.73], [4.07, 5.85, 8.73], [0.48, 1.22, 9.84], [10.78, 6.42, 5.08], [13.57, 1.27, 2.01], [13.83, 9.71, 9.9], [13.4, 4.31, 4.88], [11.11, 3.35, 11.26]]}}, "density": {"method": "The volume that VASP's r²SCAN+rVV10 gave after the learned potential's quench.", "known_error": "It was about 4% under the measured density in 32 chalcogenide glasses and films.", "g_per_cm3": 4.99}, "thermal_conductivity": {"method": "Calculated by the harmonic theory of Allen and Feldman, in r²SCAN+rVV10 without spin, by our plane-wave PAW DFT code. That relaxed the cell's atoms again at its volume, to 0.003 eV/Å, and found its force constants by perturbation theory, at 300 eV and Γ. They were interpolated to 4×4×4 wavevectors, with the long-ranged forces of the Born charges. A mode's diffusivity sums its couplings to the others by the heat flux, and we gave that sum's delta function a Gaussian's standard deviation of 0.38 meV, which is four spacings of the lower half of the modes. The modes have Bose–Einstein statistics, and the structure is frozen at every temperature. Anharmonicity, the long free paths of sound waves, any electrons' heat and a film's interfaces are left out.", "known_error": "It usually reads low, and it failed its check on changes. For about 35 chalcogenide glasses and films at room temperature, it gave a median of about 0.75 of the measured value, and 0.6 to 1.15 for eight in ten. Most bulk selenides read about 0.7, as did Ge₂Sb₂Te₅, the best-measured film, while one laboratory's films and two Te-rich glasses mostly read high. It followed the changes among bulk Ge–Ga–Se glasses, but among like tellurides it did worse than assuming none. Other temperatures are unchecked, and many such glasses soften or crystallise below 600 K.", "at_300_k_w_per_m_k": 0.14, "along_x_y_and_z_at_300_k_w_per_m_k": [0.131, 0.15, 0.138], "by_temperature_w_per_m_k": {"100 K": 0.129, "150 K": 0.135, "200 K": 0.138, "250 K": 0.139, "300 K": 0.14, "400 K": 0.14, "500 K": 0.141, "600 K": 0.141}}, "dielectric_response": {"method": "Perturbation theory in r²SCAN+rVV10 by our DFT code, on one shifted k-point, with the ions' part from the harmonic modes at Γ. One soft mode can dominate that part in a cell.", "known_error": "These weren't checked against measurements, and defect levels in a quenched cell's gap can inflate them. In 99 chalcogenide cells the electronic constant was a median 6% above that of a method in VASP, and the static one 9%. In this cell, the program warned that the k-points may be too few for this response.", "electronic_dielectric_constant": 12.9, "static_dielectric_constant": 18.2, "mean_born_charges_e": {"As": 0.4, "Ge": 2.01, "Se": -1.7, "Te": -0.96}}, "run_times": ["r²SCAN+rVV10 relaxation, perturbation theory with a field and Allen–Feldman sums in our DFT code (101 atoms): 1,594 s on 16 vCPUs (AMD EPYC)."]}